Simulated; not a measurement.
{"formula": "K2Na2Eu4Ta2O13", "space_group": "C2/c", "property": "magnetic ground state among collinear orders", "method": {"name": "r²SCAN", "program": "dft", "known_error": "On compounds whose moments are Eu's in our tests, it told rightly whether a magnet has a net moment or is an antiferromagnet in 40 of 65, gave a net moment to 25 of the 51 antiferromagnets, and gave moments to all 6 that have no magnetic order. Its competing phases and elements may have used any of our builds. Put on one zero, their energies agreed within 0.13 meV per atom in nine of ten, but about one magnetic run in fifty ended in another state."}, "notes": ["The moments are spins alone, and a site's is that within a sphere whose radius is about 0.4 of its atom's shortest bond.", "A label such as Eu1 counts that element's sites, in the structure's order.", "The values with spin–orbit coupling rest on a further run, with no atom moved and the spins started along c. All the others leave it out.", "r²SCAN puts Eu's filled 4f levels too high, which narrows the gap of a compound of divalent Eu or closes it, and its volume can be 5% too small. It also binds trivalent Eu too weakly, by about 0.6 eV for each Eu atom beyond its usual error, in our test against measurement.", "Beside the open 4f shell of trivalent Ce, Eu or Yb, the gap in r²SCAN usually opens at the 4f levels, and was 4 to 8 times too narrow in our tests on five oxides."], "caution": "Some of these results are doubtful; see the notes after them.", "structure": {"cell": {"a": 24.121, "b": 5.66, "c": 11.206, "beta": 116.6}, "sites": [["K", "8f", 0.2496, 0.0487, 0.1329], ["Na", "8f", 0.1586, 0.4652, 0.5236], ["Eu", "8f", 0.0627, 0.4663, 0.6743], ["Eu", "8f", 0.0627, 0.0416, 0.9485], ["Ta", "8f", 0.151, 0.0316, 0.2818], ["O", "4e", 0, 0.7417, 0.25], ["O", "8f", 0.001, 0.2508, 0.4786], ["O", "8f", 0.1021, 0.2298, 0.342], ["O", "8f", 0.1307, 0.1912, 0.6376], ["O", "8f", 0.1321, 0.2736, 0.1418], ["O", "8f", 0.1339, 0.2277, 0.8754], ["O", "8f", 0.2357, 0.0591, 0.3763]], "relaxed_in": "r²SCAN", "starting_structure": "a measured one from the Crystallography Open Database"}, "values": {"magnetic_order": "ferromagnetic", "kind_of_order_is_decided_in_this_method": false, "net_moment_μB_per_formula_unit": 24.0, "magnetisation_T": 0.82, "site_moments_μB": {"Eu1": 5.99, "Eu2": 5.99, "O1": -0.12, "O2": -0.13, "O3": -0.04, "O4": -0.03, "O5": -0.04, "O6": -0.04}, "with_spin_orbit": {"sizes_of_spin_moments_μB": {"Eu": 5.96}, "net_spin_moment_μB_per_formula_unit": 23.91}, "without_it_on_the_same_k_points": {"sizes_of_spin_moments_μB": {"Eu": 5.99}, "net_spin_moment_μB_per_formula_unit": 24.0}, "list_of_orders": [{"order": "parallel spins", "energy_meV_per_magnetic_atom": 0}, {"order": "spins opposed in none of the Eu1–Eu2 pairs at 3.62 Å, none of the Eu1–Eu1 pairs at 3.74 Å, none of the Eu1–Eu2 pairs at 3.90 Å, none at 4.48 Å and all at 8.08 Å", "energy_meV_per_magnetic_atom": 0.0}, {"order": "spins opposed in none of the Eu1–Eu2 pairs at 3.62 Å, none of the Eu1–Eu1 pairs at 3.74 Å, all of the Eu1–Eu2 pairs at 3.90 Å, all at 4.48 Å and none at 8.08 Å", "energy_meV_per_magnetic_atom": 0.7}, {"order": "spins opposed in all of the Eu1–Eu2 pairs at 3.62 Å, none of the Eu1–Eu1 pairs at 3.74 Å, all of the Eu1–Eu2 pairs at 3.90 Å, all at 4.48 Å and all at 8.08 Å", "energy_meV_per_magnetic_atom": 5.1}]}, "ground_state": {"method": "r²SCAN", "program": "dft", "energy_above_hull_meV_per_atom": 0}, "notes_on_the_results": {"notes": ["By their coarse meshes of k-points, the list's energies can be several meV off.", "Its Eu has a moment of about 6 μB, which marks it as trivalent, or nearly so. The real trivalent ion has no moment in its ground state, since its orbital moment, which is left out here, cancels its spin. r²SCAN also puts its one empty majority-spin 4f level at or just above the Fermi level, which closes any real gap or makes it far too narrow.", "The magnetic order is undecided, since the lowest states are too close to rank with confidence. One of them has opposed spins and no net moment, and the values are for another.", "This is the lowest state found from 54 collinear starts. The list's distances and energies, per Eu, are from rougher runs with fewer k-points, on the structure relaxed from parallel spins. With the full k-points, and relaxed only where that promised a gain, the best other state lies within 0.1 meV per Eu of it. In the rougher runs, an opposed order at +1.9 meV per Eu has a gap in r²SCAN that is 0.23 eV wider than parallel spins'. The list leaves out further states, from +0.7 up."]}}